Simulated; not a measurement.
{"formula": "Zr2RuPtBi2", "space_group": "I-42d", "property": "band gap", "method": {"name": "HSE06, without phonons or spin–orbit coupling, but for the values that name the coupling", "program": "dft"}, "notes": ["The change that spin–orbit coupling makes to the gap is from HSE06 made self-consistent with it."], "structure": {"cell": {"a": 6.461, "c": 12.878}, "sites": [["Zr", "8d", 0.2462, 0.25, 0.125], ["Ru", "4a", 0, 0, 0], ["Pt", "4b", 0, 0, 0.5], ["Bi", "8d", 0.7591, 0.25, 0.125]], "relaxed_in": "r²SCAN", "starting_structure": "a calculated one from the Open Quantum Materials Database"}, "values": {"band_gap_eV": 1.18, "gap_type": "direct", "valence_top_at": "Γ", "conduction_bottom_at": "Γ", "least_direct_gap_eV": 1.18, "band_gap_with_spin_orbit_eV": 1.09, "least_direct_gap_with_spin_orbit_eV": 1.09}, "ground_state": {"method": "r²SCAN", "program": "dft", "energy_above_hull_meV_per_atom": 0, "band_gap_eV": 0.88, "band_gap_with_spin_orbit_eV": 0.8, "magnetic_order": "none"}, "notes_on_the_results": {"notes": ["The coupling changes the ground state's gap, and its direct gaps on average, by so little that the bands are taken not to be inverted by it."], "on_the_method": {"known_error": "In our tests on 13 compounds of Ru, Rh or Os without moments, to which it gave under 2.3 eV, HSE06's gap was always wider than the measured one, by 0.35 eV on average."}}, "run_times": {"this_property": ["HSE06 single point with band energies, 2 runs (12 atoms): 35 s (32 k-points, bands at 2 k-points) and 71 s (75 k-points, bands at 4 k-points) on 16 vCPUs (AMD EPYC).", "HSE06+SOC single point (12 atoms, 75 k-points): 2.2 min on 32 vCPUs (AMD EPYC).", "Together these used 1.7 vCPU-hours."]}}